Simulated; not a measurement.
{"formula": "Ra3CdTa2O9", "space_group": "P-3m1", "property": "refractive index and optical absorption", "method": {"name": "r²SCAN by independent particles, moved to HSE06's gap, without excitons, local fields, phonons or spin–orbit coupling", "program": "dft", "known_error": "In our tests on 54 crystals with direct gaps over 1.2 eV, it missed the refractive index measured below the gap by 3% on average, while Abbe numbers were about a quarter too high, and absorption near the edge was often only half the measured."}, "notes": ["The onsets share the error of HSE06's gap. In our tests on 35 oxides of early transition metals to which it gave over 4 eV, HSE06's gap was always wider than the measured one, mostly an edge of absorption, by 1.0 eV on average.", "The remaining notes are on the crystal's structure and ground state.", "Nearly all the compounds of Ra from which the hull is built are copies of like elements' compounds, so a missing competing phase is likelier than usual.", "In a wide-gap oxide of Ti, V, Nb, Ta, Mo or W, the gap in r²SCAN is typically 0 to 15% below the measured edge of absorption, by our tests.", "With spin–orbit coupling a gap in r²SCAN is usually too narrow, so it needn't be nearer the real one than the gap without."], "caution": "Some of these results are doubtful; see the notes after them.", "structure": {"cell": {"a": 5.954, "c": 7.346}, "sites": [["Ra", "1a", 0, 0, 0], ["Ra", "2d", "1/3", "2/3", 0.3369], ["Cd", "1b", 0, 0, 0.5], ["Ta", "2d", "1/3", "2/3", 0.8323], ["O", "3e", 0.5, 0, 0], ["O", "6i", 0.1781, 0.8219, 0.6873]], "relaxed_in": "r²SCAN", "starting_structure": "a guess, made by putting other elements into another crystal's structure, with its cell estimated from like compounds, by learned potentials and a fit to DFT's volumes"}, "values": {"refractive_index_at_long_wavelengths": 2.06, "electronic_permittivity": 4.23, "refractive_index_at_589_nm": 2.1, "refractive_index_at_589_nm_by_polarisation": {"across c": 2.1, "along c": 2.09}, "birefringence_at_long_wavelengths": 0.016, "birefringence_at_589_nm": 0.017, "abbe_number": 37, "onset_of_direct_absorption_at_1_per_μm_eV": 5.3, "onset_above_band_gap_eV": 0.14, "onset_of_direct_absorption_at_10_per_μm_eV": 5.5, "direct_absorption_at_589_nm_per_μm": 0, "efficiency_of_an_ideal_solar_cell_0.5_μm_thick_by_direct_absorption_percent": 0.0}, "ground_state": {"method": "r²SCAN", "program": "dft", "energy_above_hull_meV_per_atom": 0, "magnetic_order": "none"}, "notes_on_the_results": {"notes": ["Every transition is moved up by 1.03 eV, which makes the least direct gap 5.25 eV, as in HSE06. The band gap in HSE06 is 5.16 eV, and without phonons nothing is absorbed between the two.", "The transition across r²SCAN's least direct gap, at A, is weak: its Kane energy 2|p|²/m is 0.86 eV, as a mean over polarisations (1.3 across c and 0.00 along c). That is summed over the 5 transitions within about 0.03 eV of the lowest. The first transition at that point whose mean Kane energy is 1 eV or more lies 0.22 eV higher.", "Some polarisation reaches 1 per μm at 5.28 eV, and at 5.38 eV all of them do, a spread of 0.10 eV. By axis, it is first reached at 5.28 eV across c and 5.38 eV along c.", "Up to 12 eV, the mean ε₂, smoothed by 0.1 eV, has peaks of 6.4 at 7.2 eV, 5.2 at 10.0 eV and 4.4 at 11.6 eV.", "Spin–orbit coupling, which is left out, narrows the least direct gap by 0.20 eV, and may move the onsets by as much."]}, "run_times": {"this_property": ["HSE06 single point with band energies (15 atoms, 36 k-points, bands at 3 k-points): 27 s on 16 vCPUs (Intel Xeon).", "r²SCAN single point with independent-particle optics, 2 runs (15 atoms, 100 k-points): 29 s (1 k-point for the optics, 53 empty bands) and 21 min (73 empty bands, k·p interpolation between the k-points) on 4 vCPUs (Intel Xeon).", "Together these used 93 vCPU-minutes."]}}